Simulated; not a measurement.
{"formula": "Cu3Fe4CmO12", "space_group": "Im-3", "property": "relaxed structure and formation energy", "method": {"name": "r²SCAN+U (U = 3 eV on Cu and 2.5 eV on Fe)", "program": "dft", "known_error": "On oxides, oxysalts and halides of mono- and divalent Cu in our tests, each left out of the fit of its elements' energies, it missed measured formation enthalpies by 0.02 eV per atom on average."}, "notes": ["DFT took every step of the relaxation. No distortion of lower symmetry was looked for, except any that an order of spins or orbitals brings, so the crystal may be unstable against one.", "The values with spin–orbit coupling rest on a further run, with no atom moved and the spins started along c. All the others leave it out. With Pa to Cm we haven't tested the coupling's effect on the formation energy against measurement, and it can differ much between functionals and between programs.", "The hull is built from a list of measured and predicted phases of these elements, in the same method. Most of those were relaxed by a learned potential and then loosely by DFT, which in a few left the potential's cell as it was.", "The energies of the metals with a U, and of O₂, F₂ and Cl₂, each have a shift that is fitted to measured formation enthalpies.", "The density takes Cm's mass number as 247.", "Our list of phases has no other structure of this formula, so none was compared.", "Nearly all the compounds of Cm from which the hull is built are copies of like elements' compounds, so a missing competing phase is likelier than usual.", "Curium has no stable isotope, so this crystal is radioactive.", "Its gap is called direct or indirect in the zone of the magnetic cell, which is twice as large as the crystal's primitive cell and folds its bands.", "In our tests on oxides, the gap in r²SCAN with a U missed measured ones by 0.5 eV on average, and was about as often too wide as too narrow.", "With spin–orbit coupling a gap in r²SCAN+U is usually too narrow, so it needn't be nearer the real one than the gap without.", "r²SCAN+U can choose the wrong magnetic order, or give one to a crystal that really has none."], "caution": "Some of these results are doubtful; see the notes after them.", "values": {"formation_energy_eV_per_atom": -1.538, "energy_above_hull_meV_per_atom": 30, "band_gap_eV": 0.9, "gap_is_direct": true, "least_direct_gap_eV": 0.9, "density_g_per_cm3": 6.99, "volume_Å3_per_atom": 10.13, "magnetic_order": "antiferromagnetic", "kind_of_order_is_decided_in_this_method": true, "net_moment_μB_per_formula_unit": 0.0, "formation_energy_with_spin_orbit_eV_per_atom": -1.534, "band_gap_with_spin_orbit_eV": 0.64, "dimensions_of_bonding": 3, "is_polar": false, "nearest_neighbours_Å": {"Cu–O": 1.87, "Fe–O": 2.0, "Cm–O": 2.6}, "neighbours": {"Cu": "4 O at 1.87 Å [CuO₄ square, angles 82 to 98°]", "Fe": "6 O at 2.00 Å [FeO₆ octahedron]", "Cm": "12 O at 2.60 Å [CmO₁₂ icosahedron]", "O": "1 Cu at 1.87 Å, 2 Fe at 2.00 Å and 1 Cm at 2.60 Å"}, "shortest_distances_of_other_pairs_Å": {"Cu–Fe": 3.2, "Fe–Cm": 3.2, "Cu–Cu": 3.7, "Cu–Cm": 3.7, "Fe–Fe": 3.7}, "lowest_mixture_of_other_formulas": [{"formula": "Fe2O3", "space_group": "R-3c", "share_of_atoms": 0.5, "formation_energy_eV_per_atom": -1.703, "structure_is_from": "the Materials Project"}, {"formula": "Cu2CmO4", "space_group": "C2/c", "share_of_atoms": 0.35, "formation_energy_eV_per_atom": -1.815, "structure_is_by_analogy": true}, {"formula": "CuO", "space_group": "C2/c", "share_of_atoms": 0.1, "formation_energy_eV_per_atom": -0.813, "structure_is_from": "the Materials Project"}, {"formula": "O2", "share_of_atoms": 0.05}], "energy_above_that_mixture_meV_per_atom": 30}, "structure": {"cell": {"a": 7.4}, "sites": [["Cu", "6b", 0, 0.5, 0.5], ["Fe", "8c", 0.25, 0.25, 0.25], ["Cm", "2a", 0, 0, 0], ["O", "24g", 0, 0.1665, 0.3099]], "relaxed_in": "r²SCAN+U (U = 3 eV on Cu and 2.5 eV on Fe)", "before_relaxation": {"source": "a guess, made by putting other elements into another crystal's structure, with its cell estimated from like compounds, by learned potentials and a fit to DFT's volumes", "space_group": "Im-3", "cell": {"a": 7.3}, "sites": [["Cu", "6b", 0, 0.5, 0.5], ["Fe", "8c", 0.25, 0.25, 0.25], ["Cm", "2a", 0, 0, 0], ["O", "24g", 0, 0.165, 0.3095]]}}, "notes_on_the_results": {"notes": ["Through its 4 O, Cu shares edges with 2 Cm, and corners with 8 Fe. Through its 6 O, Fe shares faces with 2 Cm, and corners with 6 Cu and 6 Fe (Fe–O–Fe 135°). Through its 12 O, Cm shares faces with 8 Fe, and edges with 6 Cu.", "The formation energy is relative to Cu's fitted energy, Fe's fitted energy, antiferromagnetic distorted double hcp Cm and O₂'s fitted energy.", "The relaxed crystal is itself among the listed phases, one built by analogy with a form of SmCu₃Fe₄O₁₂.", "Occupations of the d shells' natural orbitals, out of 1 for each spin, with U = 3 eV on Cu and 2.5 eV on Fe: Cu, majority 1.00 × 2, 0.99, 0.98, 0.65 and minority 1.00 × 2, 0.99, 0.98, 0.63; Fe, majority 1.00, 0.99 × 2, 0.98 × 2 and minority 0.27 × 2, 0.11, 0.09 × 2.", "The electrons with a U may settle in several states, and this is the lowest that a search found in this cell.", "Its band edges weren't searched for again with spin–orbit coupling, so its gap with that may be too wide."]}, "run_times": {"relaxation_and_ground_state": ["r²SCAN+U single point, 10 runs (spin-polarised): from 47 s (20 atoms, 4×4×4 k-mesh) to 2.0 min (20 atoms, 6×6×6 k-mesh, light settings) on 4 vCPUs, summing to 13 min.", "r²SCAN+U single point, 28 runs (spin-polarised): from 15 s (20 atoms, 5×5×5 k-mesh, light settings) to 4.8 min (40 atoms, 108 k-points, light settings) on 16 vCPUs, summing to 33 min.", "r²SCAN+U search for the lowest filling of the orbitals, 2 runs (spin-polarised, light settings): 40 s (40 atoms, 2×2×2 k-mesh) and 94 s (20 atoms, 3×3×3 k-mesh) on 4 vCPUs (Intel Xeon).", "r²SCAN+U relaxation, 2 runs (spin-polarised, 6 steps): 2.3 min (20 atoms, 6×6×6 k-mesh) and 2.4 min (40 atoms, 54 k-points) on 16 vCPUs (Intel Xeon).", "r²SCAN+U single point with band energies, 3 runs (40 atoms, spin-polarised): from 57 s (32 k-points, bands at 10 k-points) to 3.5 min (5×5×5 k-mesh, bands at 32 k-points) on 16 vCPUs (Intel Xeon), summing to 6.5 min.", "r²SCAN+U+SOC single point with band energies (40 atoms, 32 k-points, bands at 10 k-points): 6.5 min on 16 vCPUs (AMD EPYC).", "Together these used 15 vCPU-hours."]}}